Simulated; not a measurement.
{"what": "Modifying a surface, as before an etch: added Cl, on bare Ge(100), with buckled dimers (p(2×2))", "coverage": "8 Cl atoms in the cell, which is 6.3 per nm², or 1 for each (1×1) cell of the unreconstructed face", "series": "The coverage changes, through 2, 4, 6, 8, 10, 12 and 16 in the cell.", "method": "Plane-wave PAW DFT in our DFT code, with a smooth cutoff centred on 570 eV, a Γ-centred 3×3 mesh, a dipole correction, and Gaussian smearing of 0.02 eV, extrapolated to zero. Slabs and gases were relaxed in r²SCAN+rVV10. RPBE, rev-vdW-DF2 and HSE06 are single points on the r²SCAN+rVV10 structures and lattice, and of those only rev-vdW-DF2 has dispersion. The cell keeps the untreated lattice, so a modified layer can be strained. Energies have no zero-point, thermal or spin–orbit terms, and none is a barrier. Each slab's energy had a search for lower electronic states, spin-polarised ones included (a lighter one in HSE06). Each gas is the lowest of a few shapes, in each functional's own lowest spin, which needn't be the measured ground state.", "starting_surface": "Ge₅₆H₁₆, over 128.0 Å². The slab was cut from the bulk crystal, with 7 atomic layers and an H-capped back. The lowest 2 layers and their H are held. The p(2×2) buckling stands in for the real face's closely related c(4×2).", "search": "Basin hopping with short anneals, on the learned potentials PET-MAD-XS and PET-MAD-S (1.6), which have no spin, tried 8,710 structures, with the added atoms on the surface, in its bonds and beneath it. The lowest structures on like materials, from other starting surfaces and with other added elements were also tried here, first on a learned potential. The surface's own atoms could move, but none was added or lost. A structure didn't count if a molecule had come off, if two like added atoms had bonded, if one lay among the held atoms, or if it stood over 6 Å above the starting top. DFT calculated 16 of them and relaxed 3, with PET-MAD-S choosing the optimiser's steps. The lowest in this cell needn't be the real surface's form, nor one that it can reach.", "known_errors": "This kind's check against measurements passed for structures, and missed for energies and levels. In r²SCAN+rVV10, 25 bond lengths of adatoms on metals, Si and Ge were off by a mean 1.3% (0.03 Å), and the commonest site was right in all 30 layers, though for I on Ni(100) the lowest structure was a rebuilt one, and not the measured overlayer. It overbound H, O, Cl and I on metals by a mean 12% of the bond to the free atom (0.41 eV in 14 cases, against a mark of 8%), and by 28% in the four with a halogen. On those 14, rev-vdW-DF2 erred by 12% and RPBE by 5%. They take the lowest calculated coverage, which can be below the measured one. In r²SCAN+rVV10, eight changes of a work function, ionisation energy or electron affinity were off by a mean 38% (0.51 eV, against a mark of 25%), and 11 of 12 measured signs were right. The largest error was 87% (2.6 eV), for O on diamond, where the search found a rebuilt layer that the real surface needn't have. No binding energy was checked on a semiconductor. Against nine measured enthalpies of reactions among main-group gases, the bare electronic energies were off by a mean 2% (0.16 eV) in r²SCAN+rVV10, 8% in RPBE, 5% in rev-vdW-DF2 and 2% in HSE06. Against four of tungsten's fluorides, which also lack spin–orbit coupling, r²SCAN+rVV10 overbound by a mean 7% (0.9 eV). Removal energies haven't been checked against measurements, and aren't etch rates. They can jump by several eV between coverages, with how well the hole heals. Of about 1,600 whose remaining atoms another calculation also reached, a fifth were over 10% lower with the rest in its lowest known form. RPBE's removal energies can be far below the others'. In one test each on Si, TiN and HfO₂, relaxing the slabs in RPBE at its own volume raised them by 1, 5 and 19% (up to 0.65 eV), which closed under a fifth of that difference. A second search, twice as hard and from another seed, ended over 0.05 eV a cell above or below the first in 3 of 78 plain overlayers, and in 33 of 76 rebuilt layers. Those 33 differed by a median 3% of the mean reaction energy (0.04 eV), and four by over 10%. On the same structures and one k-point, VASP differed from our DFT code by a mean 0.7% in both 173 reaction energies (0.01 eV) and 100 removal energies (0.03 eV).", "lowest_structure_in_r²SCAN+rVV10": "The added atoms lie on the surface, and break none of its back bonds.", "reaction_energies_eV (negative is downhill)": [{"reaction": "1/2 Cl₂(g) → Cl(surface)", "mean_from_the_starting_surface": {"r²SCAN+rVV10": -2.24, "RPBE": -1.74, "rev-vdW-DF2": -1.96, "HSE06": -2.05}, "methods_on_its_sign": "they agree", "mean_from_6_to_8_in_the_cell": {"r²SCAN+rVV10": -2.22, "RPBE": -1.64, "rev-vdW-DF2": -1.9, "HSE06": -2.0}}, {"reaction": "Cl(g) → Cl(surface)", "mean_from_the_starting_surface": {"r²SCAN+rVV10": -3.55, "RPBE": -3.03, "rev-vdW-DF2": -3.37, "HSE06": -3.35}, "methods_on_its_sign": "they agree"}, {"reaction": "HCl(g) → Cl(surface) + 1/2 H₂(g)", "mean_from_the_starting_surface": {"r²SCAN+rVV10": -1.28, "RPBE": -0.83, "rev-vdW-DF2": -1.1, "HSE06": -1.07}, "methods_on_its_sign": "they agree"}], "taking_off_an_atom": {"about": "The energy to take one atom of the surface into the gas, alone or with ligands from within 5 Å. PET-MAD-S ranked up to 12 unlike atoms that have enough within that reach, mostly with only their own and the nearest others, and DFT relaxed what the easiest of those left behind. That had no further search, so each value is an upper bound on its reaction's energy in this cell. A lone atom was taken from a modified site. Bonds and moves are net changes, since a like atom can drop into the hole. Only these products were tried.", "from_this_surface": [{"leaves_as": "GeCl(g)", "its_unpaired_electrons_in_r²SCAN+rVV10": 1, "energy_eV": {"r²SCAN+rVV10": 4.74, "RPBE": 3.3, "rev-vdW-DF2": 3.93, "HSE06": 4.5}, "methods_on_the_sign": "they agree", "bonds_cut": {"Ge–Ge": 3}, "its_ligands": "It had 1 of its 1 ligand already.", "atoms_tried": 2, "largest_move_of_the_rest_Å": 1.54, "with_the_rest_in_its_lowest_known_form": {"about": "Another calculation reached a lower structure of the remaining atoms, by taking GeCl₃ off the surface with added Cl (10 in the cell), in another structure of that surface. Getting there from this one may take several hops, which weren't calculated.", "energy_eV": {"r²SCAN+rVV10": 4.51, "RPBE": 3.43, "rev-vdW-DF2": 3.75, "HSE06": 4.31}}}, {"leaves_as": "GeCl₂(g)", "its_unpaired_electrons_in_r²SCAN+rVV10": 0, "energy_eV": {"r²SCAN+rVV10": 3.69, "RPBE": 1.76, "rev-vdW-DF2": 2.63, "HSE06": 3.2}, "methods_on_the_sign": "they agree", "bonds_cut": {"Ge–Ge": 3, "Ge–Cl": 1}, "its_ligands": "It had 1 of its 2 ligands, and took 1 from other atoms.", "atoms_tried": 2, "largest_move_of_the_rest_Å": 0.42, "with_the_rest_in_its_lowest_known_form": {"about": "Another calculation reached a lower structure of the remaining atoms, from another starting surface on the same held atoms. Getting there from this one may take several hops, which weren't calculated.", "energy_eV": {"r²SCAN+rVV10": 3.43, "RPBE": 1.62, "rev-vdW-DF2": 2.25, "HSE06": 2.99}}}, {"leaves_as": "GeCl₄(g)", "its_unpaired_electrons_in_r²SCAN+rVV10": 0, "energy_eV": {"r²SCAN+rVV10": 4.59, "RPBE": 2.58, "rev-vdW-DF2": 3.66, "HSE06": 3.91}, "methods_on_the_sign": "they agree", "bonds_cut": {"Ge–Ge": 3, "Ge–Cl": 3}, "its_ligands": "It had 1 of its 4 ligands, and took 3 from other atoms.", "atoms_tried": 1, "largest_move_of_the_rest_Å": 0.57}], "from_the_starting_surface": [{"leaves_as": "Ge(g)", "its_unpaired_electrons_in_r²SCAN+rVV10": 2, "energy_eV": {"r²SCAN+rVV10": 5.17, "RPBE": 4.04, "rev-vdW-DF2": 4.58, "HSE06": 4.93}, "methods_on_the_sign": "they agree", "bonds_cut": {"Ge–Ge": 3}, "atoms_tried": 4, "largest_move_of_the_rest_Å": 0.74}]}, "the_modified_layer": {"about": "All in r²SCAN+rVV10, as means over each group. For the surface's own atoms, two numbers are the values before and after the modification. Bonds are judged by distance. A back bond joins two of the starting surface's atoms, other than H and terminal groups, and counts as broken once it's 25% longer or another atom has gone into it. ICOHP (more negative for a stronger covalent bond, and not a bond energy) and the bond order ICOBI come from our DFT code's own, still provisional projection, and compare only between bonds of the same elements. Bader's charges are left out where their basins are in doubt. Löwdin's depend on the projection, and show only trends.", "added_atoms": [{"atoms": "8 Cl, bonded to 1 Ge", "height_over_those_Å": 2.02, "Bader_charge_e": -0.51, "Löwdin_charge_e": -0.19, "Cl–Ge": {"length_Å": 2.15, "ICOHP_eV": -6.59, "ICOBI": 0.92}}], "lowest_and_highest_added_atom_over_the_starting_top_Å": [1.6, 1.6], "mean_distance_to_the_nearest_like_added_atom_Å": {"Cl": 3.99}, "the_surface's_atoms": [{"atoms": "8 Ge, bonded to 1 Cl of the added atoms", "rise_Å": 0.0, "Bader_charge_e": [0.07, 0.52], "change_of_Löwdin_charge_e": 0.26, "back_bonds_an_atom": {"before": 3.0, "kept": 3.0}, "kept_back_bonds": {"to": "Ge", "length_Å": [2.5, 2.472], "ICOHP_eV": [-4.86, -4.99], "ICOBI": [0.904, 0.832]}}], "broken_back_bonds_in_the_cell": 0}, "levels_eV": {"about": "The edges are the highest filled and lowest empty levels on the mesh, from the vacuum over the top face. The whole slab's are often states of its untreated back. They are a thin slab's, which may be surface states, and aren't the bulk's ionisation energy or electron affinity.", "edges": {"r²SCAN+rVV10": {"before": {"whole_slab": [-4.97, -4.65]}, "after": {"whole_slab": [-6.4, -5.08]}}, "HSE06": {"before": {"whole_slab": [-5.07, -4.41]}, "after": {"whole_slab": [-6.66, -4.92]}}}, "rise_of_the_vacuum_level_over_the_held_atoms'_potential": {"r²SCAN+rVV10": 1.38, "RPBE": 1.42, "rev-vdW-DF2": 1.42, "HSE06": 1.52}}, "other_structures": {"others_that_r²SCAN+rVV10_relaxed_to_within_0.01_to_0.2_eV_a_cell": 0}, "structure": {"about": "Relaxed in r²SCAN+rVV10, in Cartesian Å, and without its 48 deepest atoms.", "cell": [[11.313, 0.0, 0.0], [0.0, 11.313, 0.0], [0.0, 0.0, 29.0]], "added": ["Cl 0.01 5.65 13.27", "Cl 5.66 11.31 13.27", "Cl 5.65 5.66 13.27", "Cl 11.31 0.01 13.27", "Cl 8.49 2.82 13.27", "Cl 8.48 8.49 13.27", "Cl 2.83 8.48 13.27", "Cl 2.83 2.83 13.27"], "others": ["Ge 10.79 6.18 11.26", "Ge 5.13 0.52 11.26", "Ge 7.96 3.35 11.26", "Ge 2.31 9.01 11.26", "Ge 6.18 5.13 11.25", "Ge 0.52 10.79 11.25", "Ge 9.01 7.96 11.25", "Ge 3.35 2.31 11.25", "Ge 4.31 4.18 10.00", "Ge 7.13 7.01 10.00", "Ge 7.01 1.48 10.00", "Ge 9.84 4.31 10.00", "Ge 1.35 7.13 10.00", "Ge 9.96 9.84 10.00", "Ge 1.48 1.35 10.00", "Ge 4.18 9.96 10.00", "Ge 2.83 5.66 8.69", "Ge 8.49 0.00 8.69", "Ge 0.00 2.83 8.69", "Ge 5.66 8.49 8.69", "Ge 5.66 2.83 8.46", "Ge 8.49 5.66 8.46", "Ge 0.00 8.49 8.46", "Ge 2.83 0.00 8.46"]}, "second_search": {"method": "A random sample of series was searched again, twice as hard and from another seed, with the same DFT. The rest of this record is the first search's.", "lowest_structure_in_r²SCAN+rVV10": "The added atoms lie on the surface, and break none of its back bonds.", "mean_energy_of 1/2 Cl₂(g) → Cl(surface), eV": {"r²SCAN+rVV10": -2.24, "RPBE": -1.74, "rev-vdW-DF2": -1.96}, "rise_of_the_vacuum_level_eV": {"r²SCAN+rVV10": 1.38, "RPBE": 1.42, "rev-vdW-DF2": 1.42}}, "run_times": ["r²SCAN+rVV10 relaxation of the starting surface in our DFT code, with other functionals' single points (72 atoms): 644 s on 16 vCPUs (AMD EPYC).", "r²SCAN+rVV10 relaxations of a gas in our DFT code, with other functionals' single points, 8 runs (1 to 5 atoms): 29 to 471 s each on 8 vCPUs (AMD EPYC).", "r²SCAN+rVV10 relaxations with the treatment undone, in our DFT code (72 atoms): 493 s on 16 vCPUs (Intel Xeon).", "r²SCAN+rVV10 relaxations of the surfaces that products leave behind, in our DFT code, with other functionals' single points, 2 runs (71 to 78 atoms): 2,861 to 8,187 s each on 16 vCPUs (AMD EPYC).", "HSE06 single points in our DFT code, from r²SCAN+rVV10's states, 2 runs (71 to 80 atoms): 132 to 135 s each on one H200.", "basin hopping on the learned potentials PET-MAD-XS and PET-MAD-S (1.6), 4 runs (80 atoms): 1,105 to 2,654 s each on 16 vCPUs (AMD EPYC, Intel Xeon).", "r²SCAN+rVV10 relaxations of a coverage's candidates in our DFT code, with other functionals' single points, 2 runs (80 atoms): 1,863 to 2,164 s each on 16 vCPUs (AMD EPYC, Intel Xeon).", "relaxations with a learned potential, and not DFT, 2 runs (80 atoms): 1 s each on one shared H100.", "a look for atoms to remove, on the learned potential PET-MAD-S (1.6): 36 s on 16 vCPUs (Intel Xeon)."]}